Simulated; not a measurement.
{"formula": "PbWO4", "space_group": "I4_1/a", "property": "the band gap in the modified Becke–Johnson potential, a semilocal stand-in for a hybrid", "method": {"name": "the mBJ potential, starting from the crystal as relaxed in r²SCAN", "program": "VASP 6.6.1", "run_in": "mBJ", "in_general": "Tran and Blaha's potential (2009) is made for gaps. It is self-consistent on the ground state's structure and magnetic order, without spin–orbit coupling. In our tests against measured gaps, it erred by 0.2 eV without bias for 29 common s–p semiconductors, where r²SCAN was 0.55 too low. mBJ averaged 0.7 too low for wide-gap insulators, 0.4 for empty d shells and 1.3 for copper(I). Open d shells can be far off. VASP gives the potential and its levels, and our own scripts find the band edges.", "caveats": ["The authors of mBJ fitted its two parameters to the measured band gaps of 23 solids, and this crystal may have been among them."]}, "values": {"band_gap_in_mBJ_in_eV": 4.07, "excess_of_the_least_direct_gap_over_the_band_gap_in_mBJ_in_eV": 0.14}, "structure": {"origin_choice": 2, "cell": {"a": 5.482, "c": 12.029}, "sites": [["Pb", "4a", 0, 0.25, 0.125], ["W", "4b", 0, 0.25, 0.625], ["O", "16f", 0.1412, 0.0182, 0.7073]], "relaxed_in": "r²SCAN", "starting_structure": "a measured one from the Crystallography Open Database"}, "notes_on_the_results": {"notes": ["Band gap in mBJ, by VASP, on the structure that r²SCAN gave: 4.07 eV, indirect, from a point near k = (0.34, 0.4, 0) to a point near k = (0.48, 0.05, 0.01). The least direct gap is 4.21 eV, at a point near k = (0.47, 0, 0). Here k is in the reciprocal axes of the conventional cell.", "The potential's strength c, which follows from the cell's mean of |∇ρ|/ρ, is 1.42. Becke and Johnson's own potential has c = 1.", "Band gap in r²SCAN itself, by our DFT code in the ground state: 3.67 eV, indirect, from a point near k = (0.34, 0.4, 0) to a point near k = (0.48, 0.02, 0)."]}, "run_times": {"this_calculation": ["VASP, mBJ ground state and band-edge search, with its SCF unconverged (12 atoms, 75 k-points): 2.0 min on 16 vCPUs (AMD EPYC).", "VASP, mBJ ground state and band-edge search (12 atoms, 75 k-points): 3.3 min on 16 vCPUs (AMD EPYC).", "Together these used 84 vCPU-minutes."]}}